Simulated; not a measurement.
{"material": "amorphous SiO₂/largely crystalline HfO₂ with an oxide layer of 75% Ce and 25% Al", "family": "dipole layers between amorphous silica and largely crystalline hafnia", "design": {"dopant": "Al", "codopant": "Ce", "share": 75}, "added_cations_1e14_per_cm2": {"Al": 1.81, "Ce": 5.44}, "method": "Learned potentials made this structure. NEP89 quenched the two films, and PET-MAD relaxed them, and then, with every mass set to 25 u, melted the middle of the stack at 5000 K, held it at 3200 K for 4.5 ps, cooled it to 1400 K in 9 ps and then to 100 K, and relaxed it. r²SCAN at 500 eV (PAW, Γ point, dipole correction) then relaxed it for up to 12 steps, towards 0.12 eV/Å. Atoms tagged 0 stayed where the potentials put them, and those tagged 2 moved as one body. The undoped stacks' and crystalline oxides' values were calculated beforehand in the DFT code, with the same PAW files. A threshold shift is the vacuum step of a blank, which is the same stack with a layer of HfO₂, less this stack's.", "check_against_measurements": "This method missed its check: for six elements, differences between mean shifts were 0.32 V off, where 0.25 was allowed and predicting no change gives 0.44. That supports a large change's direction, and not its size. The other quantities are unchecked. Measured with Al alone, in other stacks: +40 mV for each 10¹⁴/cm² (Suarez-Segovia et al., IEEE Electron Device Letters), and +0.12 V for 0.56 nm of its oxide (Zheng et al., IEEE Transactions on Electron Devices, 2022). No measured shift was compared for Ce.", "limits": "There is no silicon channel, gate metal or fixed charge, and the layer was put at the interface by hand. The potentials have no explicit long-range electrostatics. PET-MAD's energies favour large dipoles more than r²SCAN's do, so it probably exaggerates differences between layers. The slab's free faces can set its gap. The melt's height is fixed by an assumed volume for each oxide, which the added thickness mostly repeats.", "note": "This is one small glass. Its step scatters from glass to glass by 0.6 to 1.2 V, depending on the layer, so only the mean of many is a prediction. A state's shares are as the DFT code divides it among the atoms, and another division would give other shares.", "zero_of_the_shifts": "The blank only adds HfO₂ to HfO₂, which should shift nothing, yet its vacuum step lies 0.26 ± 0.05 V from that of the stack with no layer, for an unknown cause. So the zero of these shifts is unsure by about that much, and those from the blank were mostly more negative than the measured ones.", "threshold_shift_of_all_cells_V": {"mean": -0.369, "standard_error": 0.062, "cells": 121, "mean_from_the_stack_with_no_layer": -0.102}, "r2SCAN": {"vacuum_step_hafnia_less_silica_eV": -0.886, "slab_gap_eV": 0.988, "highest_filled_state_shares": {"Si": 0.0, "O": 0.96, "Hf": 0.04, "Ce": 0.0, "Al": 0.0}, "lowest_empty_state_shares": {"Si": 0.0, "O": 0.03, "Hf": 0.0, "Ce": 0.97, "Al": 0.0}, "threshold_shift_V": -0.38, "largest_force_left_eV_per_angstrom": 1.075, "dopants": {"Al": {"effective_coordination_number": 3.96, "oxygen_bond_angstrom": 1.752, "share_of_its_oxygens_on_Si": 0.71, "share_of_its_oxygens_on_Hf": 0.14}, "Ce": {"effective_coordination_number": 4.84, "oxygen_bond_angstrom": 2.244, "share_of_its_oxygens_on_Si": 0.42, "share_of_its_oxygens_on_Hf": 0.77}}, "Si_O_Si_bridges": 38, "oxygens_on_one_Si": 20, "O_O_bonds": 0}, "structure_from_the_learned_potentials": {"cell_angstrom": [10.5, 10.5, 29.0], "elements": "Si O Si O O O O O O Si O O Si O O O Si O O O Si O O O Si O O O O O Si O Si Si Si Si Si Si O O O O O Si Si O O O Si O O Si O Si Si O O Si O Si O O O O Si O O O O O Si O O O O Hf O O O O Hf O O Hf O Hf Hf O O O O O Hf O Hf O Hf O Hf Hf Hf O Hf O Hf O Hf O Hf O O Hf O O Hf O Hf O O O O O O Hf Hf Hf Hf O O O O Hf O O O O O O O O O Hf O O O O Ce O O O O O Al O O Ce Al O O O Ce O O Ce Ce O Ce", "tags": "11010110011110111000000011111010111100011100100100101001100110111001000112222112122212121111211211121212221122211211221112111221122222221111221211111111111111111111111", "positions_angstrom": [[4.74, 7.884, 11.112], [5.161, 1.918, 14.118], [9.562, 9.841, 6.392], [6.178, 8.372, 10.451], [8.583, 8.67, 5.784], [8.617, 6.276, 12.796], [3.138, 0.075, 9.934], [3.155, 3.699, 7.947], [9.185, 4.072, 5.687], [3.196, 8.928, 13.594], [10.314, 6.798, 10.931], [6.111, 6.924, 15.15], [7.518, 7.886, 9.648], [2.905, 9.26, 7.679], [2.22, 1.162, 12.228], [5.872, 3.384, 9.792], [2.688, 9.133, 9.309], [1.441, 1.63, 7.382], [7.373, 2.01, 5.866], [2.531, 6.176, 7.397], [7.741, 3.559, 6.318], [5.068, 5.57, 7.676], [2.299, 7.861, 5.456], [6.284, 1.317, 8.138], [3.451, 1.069, 11.16], [1.192, 3.064, 9.664], [7.842, 6.354, 10.172], [1.097, 6.102, 15.036], [2.396, 4.976, 12.306], [8.574, 0.166, 7.408], [10.311, 8.449, 10.669], [7.752, 3.458, 7.973], [5.201, 0.431, 13.412], [6.985, 2.52, 9.034], [4.611, 3.891, 10.656], [8.719, 2.617, 11.472], [7.122, 0.737, 6.881], [2.515, 6.272, 5.779], [0.587, 4.054, 7.402], [10.206, 9.32, 12.037], [3.549, 2.635, 10.687], [3.862, 5.136, 9.868], [2.121, 0.061, 5.478], [1.067, 1.28, 5.813], [0.744, 4.491, 15.06], [4.037, 5.784, 5.302], [10.129, 0.573, 5.479], [9.219, 4.245, 11.22], [3.575, 5.255, 8.231], [0.416, 9.106, 6.903], [2.015, 3.56, 14.649], [7.108, 8.424, 6.482], [5.029, 6.649, 12.094], [5.492, 5.781, 6.116], [1.964, 9.177, 6.353], [8.883, 8.734, 9.927], [3.917, 10.271, 14.206], [1.657, 3.068, 8.119], [7.347, 8.009, 8.042], [3.477, 10.299, 17.895], [3.448, 7.642, 14.529], [6.373, 9.893, 6.323], [4.908, 0.74, 11.839], [1.104, 4.326, 19.512], [8.97, 5.895, 11.256], [0.985, 2.749, 5.104], [1.237, 5.369, 5.231], [8.137, 2.042, 10.071], [6.233, 7.219, 5.85], [6.572, 4.59, 5.79], [0.334, 4.105, 5.801], [6.889, 0.634, 17.773], [1.149, 8.821, 9.799], [2.277, 8.202, 22.075], [0.514, 3.269, 23.89], [4.026, 7.088, 22.362], [5.771, 5.682, 21.876], [4.293, 0.664, 16.761], [6.347, 5.439, 17.895], [7.53, 0.462, 23.827], [7.349, 6.823, 16.728], [4.021, 3.273, 23.889], [0.52, 0.46, 23.833], [4.019, 1.838, 22.364], [0.206, 4.135, 16.561], [0.526, 7.086, 22.369], [9.196, 8.017, 19.711], [7.517, 3.271, 23.886], [3.599, 4.525, 19.328], [10.063, 1.866, 12.03], [0.483, 8.403, 16.165], [0.509, 1.794, 20.212], [9.268, 4.421, 23.463], [1.579, 1.008, 15.142], [5.847, 1.216, 19.427], [2.264, 0.425, 21.878], [9.331, 0.918, 19.584], [4.591, 3.819, 15.562], [3.299, 2.197, 15.511], [2.267, 4.42, 23.464], [2.296, 7.254, 16.307], [5.769, 2.953, 22.068], [10.329, 5.124, 18.184], [4.018, 5.712, 23.83], [0.515, 1.835, 22.361], [4.032, 8.521, 23.89], [4.558, 4.397, 17.481], [8.153, 8.635, 16.003], [5.77, 4.422, 23.458], [7.525, 8.521, 23.888], [5.776, 8.205, 22.067], [0.53, 0.326, 13.183], [3.991, 1.884, 20.213], [9.268, 5.681, 21.883], [2.376, 6.041, 19.77], [1.499, 6.41, 17.981], [9.278, 9.674, 23.459], [9.279, 8.203, 22.075], [2.195, 0.688, 18.369], [1.616, 9.129, 13.585], [0.439, 7.068, 20.266], [0.53, 8.518, 23.896], [4.069, 7.201, 20.185], [5.848, 8.345, 19.661], [2.317, 2.602, 19.34], [7.521, 1.837, 22.357], [5.778, 9.67, 23.459], [7.37, 6.955, 20.226], [6.497, 10.162, 13.924], [5.773, 0.428, 21.876], [7.516, 5.714, 23.836], [7.525, 7.088, 22.363], [4.022, 0.462, 23.832], [2.267, 2.949, 22.078], [9.274, 0.428, 21.872], [2.262, 5.677, 21.88], [7.488, 9.5, 19.936], [5.782, 3.038, 18.62], [9.058, 6.815, 18.123], [3.908, 8.878, 12.138], [0.52, 5.71, 23.84], [2.277, 9.671, 23.464], [3.825, 6.059, 16.664], [9.268, 2.956, 22.07], [8.775, 4.183, 19.055], [2.874, 8.965, 17.245], [4.797, 5.79, 14.1], [7.572, 2.463, 12.555], [3.693, 7.948, 9.829], [6.162, 8.208, 17.722], [10.057, 4.186, 13.97], [8.785, 6.117, 15.46], [8.506, 5.051, 14.086], [4.597, 9.982, 19.096], [7.571, 1.896, 20.248], [6.989, 4.502, 19.823], [6.188, 3.141, 13.284], [2.951, 2.958, 17.38], [5.1, 4.022, 12.202], [10.034, 9.64, 18.965], [6.486, 9.993, 16.151], [9.798, 10.251, 14.647], [6.874, 4.456, 14.186], [9.792, 7.994, 14.513], [0.408, 0.058, 16.738], [9.75, 1.445, 17.726], [1.322, 3.579, 11.76]]}, "structure_after_r2SCAN": {"cell_angstrom": [10.5, 10.5, 29.0], "elements": "Si O Si O O O O O O Si O O Si O O O Si O O O Si O O O Si O O O O O Si O Si Si Si Si Si Si O O O O O Si Si O O O Si O O Si O Si Si O O Si O Si O O O O Si O O O O O Si O O O O Hf O O O O Hf O O Hf O Hf Hf O O O O O Hf O Hf O Hf O Hf Hf Hf O Hf O Hf O Hf O Hf O O Hf O O Hf O Hf O O O O O O Hf Hf Hf Hf O O O O Hf O O O O O O O O O Hf O O O O Ce O O O O O Al O O Ce Al O O O Ce O O Ce Ce O Ce", "tags": "11010110011110111000000011111010111100011100100100101001100110111001000112222112122212121111211211121212221122211211221112111221122222221111221211111111111111111111111", "positions_angstrom": [[5.051, 7.916, 10.971], [5.357, 1.826, 14.116], [9.562, 9.841, 6.392], [6.513, 8.451, 10.478], [8.583, 8.67, 5.784], [8.364, 6.36, 12.59], [3.067, 0.13, 9.984], [3.155, 3.699, 7.947], [9.185, 4.072, 5.687], [3.34, 9.03, 13.292], [10.401, 6.664, 10.959], [5.896, 7.122, 14.615], [7.731, 7.869, 9.57], [2.905, 9.26, 7.679], [2.288, 1.517, 12.213], [5.903, 3.475, 9.733], [2.78, 9.166, 9.319], [1.441, 1.63, 7.382], [7.373, 2.01, 5.866], [2.531, 6.176, 7.397], [7.741, 3.559, 6.318], [5.068, 5.57, 7.676], [2.299, 7.861, 5.456], [6.284, 1.317, 8.138], [3.446, 1.223, 11.101], [1.179, 3.07, 9.658], [7.974, 6.306, 9.97], [1.254, 5.734, 14.753], [2.717, 4.979, 12.372], [8.574, 0.166, 7.408], [10.448, 8.304, 10.677], [7.752, 3.458, 7.973], [5.346, 0.42, 13.228], [6.979, 2.528, 9.025], [4.632, 3.941, 10.597], [8.757, 2.637, 11.414], [7.122, 0.737, 6.881], [2.515, 6.272, 5.779], [0.587, 4.054, 7.402], [10.068, 9.146, 12.035], [3.568, 2.71, 10.491], [3.82, 5.173, 9.851], [2.121, 0.061, 5.478], [1.067, 1.28, 5.813], [0.469, 4.332, 14.732], [4.037, 5.784, 5.302], [10.129, 0.573, 5.479], [9.222, 4.23, 11.073], [3.575, 5.255, 8.231], [0.416, 9.106, 6.903], [1.484, 3.185, 14.158], [7.108, 8.424, 6.482], [5.172, 6.493, 11.674], [5.492, 5.781, 6.116], [1.964, 9.177, 6.353], [9.149, 8.627, 9.748], [4.052, 10.3, 14.098], [1.657, 3.068, 8.119], [7.347, 8.009, 8.042], [2.84, 10.41, 17.573], [3.163, 7.722, 14.212], [6.373, 9.893, 6.323], [4.925, 0.891, 11.737], [0.36, 4.577, 18.922], [8.977, 5.851, 11.16], [0.985, 2.749, 5.104], [1.237, 5.369, 5.231], [8.104, 2.004, 10.066], [6.233, 7.219, 5.85], [6.572, 4.59, 5.79], [0.334, 4.105, 5.801], [6.508, 0.929, 17.564], [1.313, 8.692, 9.889], [1.548, 8.403, 21.569], [-0.216, 3.47, 23.384], [3.296, 7.29, 21.856], [5.042, 5.883, 21.37], [3.851, 0.795, 16.595], [5.793, 5.554, 17.435], [6.801, 0.663, 23.321], [6.784, 6.969, 16.383], [3.292, 3.474, 23.383], [-0.209, 0.661, 23.327], [3.29, 2.039, 21.858], [-0.188, 4.039, 16.177], [-0.204, 7.287, 21.863], [8.49, 8.248, 19.324], [6.788, 3.473, 23.38], [2.826, 4.65, 18.863], [10.152, 1.913, 11.876], [0.048, 8.441, 15.102], [-0.246, 2.026, 19.651], [8.539, 4.622, 22.958], [1.432, 0.725, 14.866], [5.116, 1.409, 19.101], [1.535, 0.626, 21.373], [8.594, 1.185, 18.916], [4.057, 3.948, 15.137], [2.977, 2.181, 15.156], [1.538, 4.622, 22.958], [1.796, 7.334, 15.796], [5.04, 3.154, 21.563], [9.668, 5.334, 17.494], [3.289, 5.914, 23.324], [-0.214, 2.036, 21.856], [3.303, 8.722, 23.384], [3.927, 4.562, 17.125], [7.738, 8.946, 15.946], [5.041, 4.624, 22.952], [6.796, 8.722, 23.382], [5.047, 8.406, 21.561], [0.579, 0.387, 13.015], [3.257, 2.07, 19.72], [8.539, 5.882, 21.377], [1.627, 6.246, 19.236], [0.74, 6.691, 17.434], [8.549, 9.875, 22.953], [8.55, 8.404, 21.569], [1.551, 0.826, 17.942], [1.945, 9.459, 12.642], [-0.232, 7.32, 19.784], [-0.199, 8.719, 23.39], [3.346, 7.363, 19.687], [5.129, 8.423, 19.227], [1.579, 2.809, 18.829], [6.792, 2.038, 21.852], [5.049, 9.872, 22.953], [6.654, 7.082, 19.754], [6.629, 10.068, 13.694], [5.044, 0.63, 21.37], [6.787, 5.915, 23.33], [6.796, 7.289, 21.857], [3.293, 0.663, 23.326], [1.538, 3.15, 21.572], [8.545, 0.629, 21.366], [1.533, 5.878, 21.374], [6.752, 9.594, 19.521], [5.132, 3.263, 18.298], [8.343, 6.945, 17.826], [4.529, 8.9, 12.165], [-0.21, 5.911, 23.334], [1.548, 9.872, 22.958], [3.322, 6.345, 16.618], [8.538, 3.157, 21.564], [8.199, 4.153, 18.327], [2.205, 9.127, 16.855], [4.501, 5.77, 13.643], [7.645, 2.534, 12.539], [3.943, 8.121, 9.779], [5.526, 8.392, 17.255], [9.769, 4.342, 13.643], [8.493, 6.301, 15.363], [8.288, 5.235, 13.987], [3.938, 10.104, 18.78], [6.886, 2.128, 19.79], [6.575, 4.648, 19.333], [6.237, 3.147, 13.285], [2.42, 3.034, 16.892], [5.124, 3.926, 12.144], [9.31, 9.843, 18.505], [5.999, 10.244, 16.017], [9.43, 10.566, 14.194], [6.708, 4.544, 14.177], [8.61, 8.573, 13.947], [-0.105, -0.096, 16.378], [9.262, 1.462, 17.065], [1.363, 3.707, 11.683]]}, "run_times": ["melt and quench of 2 cells with the learned potential PET-MAD, 64 runs (167 atoms): 2,063 to 5,557 s each on 4 vCPUs (AMD EPYC, Intel Xeon).", "r²SCAN relaxation, 128 runs (167 atoms): 404 to 10,695 s each on 16 vCPUs (AMD EPYC, Intel Xeon).", "HSE06 single point, 3 runs (167 atoms): 471 to 1,102 s each on 16 vCPUs (AMD EPYC, Intel Xeon)."]}